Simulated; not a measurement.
{"formula": "HfB2", "space_group": "P6/mmm", "property": "relaxed structure and ground state", "method": {"name": "LDA", "program": "dft", "in_general": "The crystal is relaxed with density functional theory in a plane-wave PAW code, using LDA, the local density approximation, with spin. DFT starts from a learned potential's guess (PET-MAD or PET-OMat) where that lies near the starting structure, and from the starting structure too where the guess goes far. A few collinear magnetic orders are tried wherever a moment survives, and the relaxation keeps the starting symmetry unless such an order lowers it. All this is at 0 K, for perfectly ordered crystals, without zero-point energy, spin–orbit coupling, a Hubbard U or long-range dispersion forces.", "caveats": ["Its PAW files were made for PBE, and in tests two programs' LDA formation energies typically differed by 0.01 eV per atom, and by 0.02 in oxides."]}, "values": {"volume_Å3_per_atom": 9.51, "density_g_per_cm3": 11.64, "formation_energy_eV_per_atom": -1.096, "band_gap_eV": 0.0, "magnetic_order": "none"}, "structure": {"cell": {"a": 3.103, "c": 3.421}, "sites": [["Hf", "1a", 0, 0, 0], ["B", "2d", "1/3", "2/3", 0.5]], "relaxed_in": "LDA", "starting_structure": "a measured one from the Crystallography Open Database", "before_relaxation": {"space_group": "P6/mmm", "cell": {"a": 3.14, "c": 3.48}, "sites": [["Hf", "1a", 0, 0, 0], ["B", "2d", "1/3", "2/3", 0.5]]}}, "measured": ["Measured at an unlisted temperature: a = 3.140 Å and c = 3.480 Å (Holleck, Journal of Nuclear Materials, 1967; COD 1510711). The relaxed volume is 4.0% smaller."], "notes_on_the_results": {"notes": ["Relaxed HfB₂: space group P6/mmm, 3 atoms in the primitive cell, 9.51 Å³ per atom, 11.64 g/cm³", "Neighbours: Hf has 12 B at 2.48 Å and 8 Hf (6 at 3.10 and 2 at 3.42 Å). B has 3 B at 1.79 Å and 6 Hf at 2.48 Å.", "Formation energy: −1.096 eV per atom, from hcp Hf (space group P6_3/mmc) and α-rhombohedral B (space group R-3m).", "Magnetism: no moments. No lower state came from starting with parallel spins.", "Band gap (LDA): none, so it is a metal. Its electrons could fill whole bands, but these overlap the next by at least 1.24 eV. The density of states at the Fermi level, averaged over about 0.1 eV, is 0.09 per eV per atom."]}, "run_times": {"this_calculation": ["LDA single point, 4 runs (3 atoms): from 1 s (448 k-points, spin-polarised) to 3 s (1,210 k-points, spin-polarised, light settings) on 4 vCPUs, summing to 7 s.", "LDA relaxation, 2 runs (3 atoms): 6 s (1,584 k-points, 5 steps) and 22 s (8,379 k-points, 6 steps) on 4 vCPUs.", "LDA single point with band energies (3 atoms, 2,028 k-points, bands at 500 k-points): 4 s on 4 vCPUs (AMD EPYC).", "Together these used 2.6 vCPU-minutes."]}}